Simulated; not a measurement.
{"formula": "EuCd2", "space_group": "Imma", "property": "magnetic ground state among collinear orders", "method": {"name": "r²SCAN", "program": "dft", "known_error": "On compounds whose moments are Eu's in our tests, it told rightly whether a magnet has a net moment or is an antiferromagnet in 40 of 65, gave a net moment to 25 of the 51 antiferromagnets, and gave moments to all 6 that have no magnetic order. Its competing phases and elements may have used one too. Put on one zero, their energies agreed within 0.13 meV per atom in nine of ten, but about one magnetic run in fifty ended in another state."}, "notes": ["The moments are spins alone, and a site's is that within a sphere whose radius is about 0.4 of its atom's shortest bond.", "r²SCAN puts Eu's filled 4f levels too high, which narrows the gap of a compound of divalent Eu or closes it, and its volume can be 5% too small.", "r²SCAN can choose the wrong magnetic order in a metal."], "caution": "Some of these results are doubtful; see the notes after them.", "structure": {"cell": {"a": 5, "b": 7.787, "c": 8.435}, "sites": [["Eu", "4e", 0, 0.25, 0.0405], ["Cd", "8h", 0, 0.0492, 0.6656]], "relaxed_in": "r²SCAN", "starting_structure": "a calculated one from the Materials Project"}, "values": {"magnetic_order": "antiferromagnetic", "kind_of_order_is_decided_in_this_method": false, "net_moment_μB_per_formula_unit": 0.0, "site_moments_μB": {"Eu": [6.92, -6.92]}, "list_of_orders": [{"order": "the ground state's order (spins opposed in all of the Eu–Eu pairs at 3.94 Å and all at 4.34 Å)", "energy_meV_per_magnetic_atom": -4.4}, {"order": "spins opposed in half of the Eu–Eu pairs at 3.94 Å and half at 4.34 Å", "energy_meV_per_magnetic_atom": -4.0}, {"order": "spins opposed in none of the Eu–Eu pairs at 3.94 Å and half at 4.34 Å", "energy_meV_per_magnetic_atom": -2.6}, {"order": "spins opposed in none of the Eu–Eu pairs at 3.94 Å and all at 4.34 Å", "energy_meV_per_magnetic_atom": -2.5}, {"order": "parallel spins", "energy_meV_per_magnetic_atom": 0}]}, "ground_state": {"method": "r²SCAN", "program": "dft", "energy_above_hull_meV_per_atom": 0}, "notes_on_the_results": {"notes": ["By their coarse meshes of k-points, the list's energies can be several meV off.", "The magnetic order is undecided, since the lowest states are too close to rank with confidence. One of them has a net moment of 7.3 μB per formula unit, and the values are for another. Spins are opposed in all of the Eu–Eu pairs at 3.95 Å and in all at 4.33 Å. The spins form alternating (011) layers, 2.4 to 3.3 Å apart.", "This is the lowest state found from ten collinear starts. The list's distances and energies, per Eu, are from rougher runs with fewer k-points, on the structure relaxed from parallel spins. With the two compared states relaxed and with the full k-points, this state lies 4.0 meV per Eu below parallel spins. The list leaves out further states, from +5.0 up."]}}